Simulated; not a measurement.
{"formula": "Ca2NF", "space_group": "Fd-3m", "property": "surface energy and band edges", "of": {"face": "(1 0 0)", "termination": "Ca, with NF at 0.10 Å beneath it as cut"}, "method": {"name": "r²SCAN on a slab, with HSE06 for the band edges that are marked so", "program": "dft", "known_error": "In our tests on ten faces, ionisation energies were on average 0.4 eV off in HSE06 and 0.8 in r²SCAN, and up to 1.1 and 1.7 too low (MgO), and seven faces' affinities 0.3 and 0.4 eV off on average, and up to 0.9 and 1.2; the surface energy is untested."}, "notes": ["The band edges are the crystal's own, and leave out the face's states in the gap.", "The cut breaks 8.1 Ca–F (2.59 Å) and 8.1 Ca–N (2.38 Å) bonds per nm², for the two new faces together.", "The slab is bare and stoichiometric. A learned potential (PET-OMat) chose its cut and starting positions, from which r²SCAN relaxed it, with its middle held. A reconstruction may have been missed.", "The remaining notes are on the crystal's structure and ground state.", "The gap in r²SCAN is typically 20 to 30% too narrow, by our tests."], "caution": "Some of these results are doubtful; see the notes after them.", "values": {"surface_energy_J_per_m2": 0.69, "ionisation_energy_eV": 2.99, "electron_affinity_eV": 0.71, "ionisation_energy_hse06_eV": 3.37, "electron_affinity_hse06_eV": 0.37, "gap_at_face_eV": 1.71, "empty_surface_states_below_conduction_bottom_eV": 0.57, "tensile_surface_stress_averaged_over_directions_N_per_m": 1.1, "outer_atoms_move_out_from_slab_middle_A": {"Ca": -0.07}}, "structure": {"origin_choice": 2, "cell": {"a": 9.93}, "sites": [["Ca", "32e", 0.2396, 0.2396, 0.2396], ["N", "16c", 0, 0, 0], ["F", "16d", 0.5, 0.5, 0.5]], "relaxed_in": "r²SCAN", "starting_structure": "a calculated one from the Open Quantum Materials Database", "slab": {"atoms": 80, "thickness_A": 24.8, "surface_cell": {"a": 7.02, "b": 7.02, "gamma": 90.0}}}, "ground_state": {"method": "r²SCAN", "program": "dft", "energy_above_hull_meV_per_atom": 0, "magnetic_order": "none"}, "notes_on_the_results": {"notes": ["The lowest of the face's empty states lies only 1.27 eV under the vacuum level, and so may reach well outside the face."]}, "run_times": {"this_property": ["The learned potential PET-OMat, first guess at the structure, which DFT may not use (16 atoms): 9 s on 4 vCPUs (AMD EPYC).", "The learned potential PET-OMat, screening and relaxations of candidate slabs, 3 runs (at most 128 atoms): from 56 s (1 face) to 3.9 min (7 faces) on 16 vCPUs, summing to 6.4 min.", "r²SCAN relaxation in a fixed cell, 9 runs (cell with vacuum): from 17 s (48 atoms, 9 k-points, 5 steps) to 5.7 min (96 atoms, 18 k-points, 6 steps) on 16 vCPUs (AMD EPYC), summing to 18 min.", "r²SCAN single point, 5 runs: from 10 s (16 atoms, 45 k-points) to 38 s (48 atoms, 9 k-points, cell with vacuum) on 4 vCPUs (AMD EPYC), summing to 1.7 min.", "r²SCAN single point, 22 runs: from 14 s (16 atoms, 99 k-points) to 21 min (192 atoms, 20 k-points, cell with vacuum) on 16 vCPUs (AMD EPYC), summing to 67 min.", "r²SCAN single point with band energies, 3 runs (9 k-points, bands at 10 k-points, cell with vacuum): from 48 s (80 atoms) to 4.7 min (128 atoms) on 16 vCPUs (AMD EPYC), summing to 9.9 min.", "r²SCAN single point with band energies, 2 runs (16 atoms, bands at 1 k-point): 6 s (3×3×3 k-mesh) and 7 s (4×4×4 k-mesh) on 4 vCPUs (AMD EPYC).", "HSE06 single point (16 atoms, 4×4×4 k-mesh): 16 s on 16 vCPUs (AMD EPYC).", "HSE06 single point, 2 runs (cell with vacuum): 8.1 min (48 atoms, 4 k-points) and 23 min (80 atoms, 2 k-points) on 16 vCPUs (AMD EPYC).", "HSE06 single point (80 atoms, 4 k-points, cell with vacuum): 69 min on 32 vCPUs (AMD EPYC).", "HSE06 single point, unfinished (64 atoms, 9 k-points, cell with vacuum): 5.0 h on 16 vCPUs (AMD EPYC).", "Together these used 152 vCPU-hours.", "These runs were for 6 cuts of its faces together."]}}